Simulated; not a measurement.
{"formula": "GaAs", "crystal": "GaAs", "space_group": "F-43m", "property": "how much a point defect lowers the lattice thermal conductivity", "of": {"defect": "P between the atoms", "charge": 1, "unpaired_electrons": 0, "masses_amu": {"P": 31.0}, "1e20_per_cm3_as_percent_of_the_atoms": 0.23}, "series": ["Defects between the atoms in GaAs, at a charge of +1, as scatterers of heat", "P between the atoms in GaAs, at each charge, as a scatterer of heat", "P between the atoms in different crystals, at a charge of +1, as a scatterer of heat"], "method": {"programs": "VASP 6.6.1 for the forces, phono3py 4.13 for three-phonon scattering and the Boltzmann equation, FourPhonon 1.3 for four-phonon scattering, and our own scripts for the sum over the three lowest branches, isotope scattering (by Tamura's formula), relaxations, force constants and T-matrix", "steps": ["The defect's spin and starting structure were taken from a separate search of ours in VASP, among several structures. By that search's energies in r²SCAN, set against HSE06's band edges, this is its stable charge for Fermi levels from 0 to 0.86 eV above the valence-band top, in a gap of 1.36 eV.", "It was relaxed in r²SCAN in supercells of 64 and 216 sites, and from r²SCAN's structure in HSE06 and in PBEsol in 64, each at that method's own lattice constants, in a uniform background charge. Since one k-point can distort a defect in the small supercell, r²SCAN relaxed it there with 4 symmetric ones, and the force that one alone then leaves was taken out of the other two methods' relaxations. Its distances and stretching constants are given for the large supercell in r²SCAN, and for the small one in the other two.", "In each of those, force constants were calculated for the guest and its first neighbours, and for any far-moved or spin-bearing atoms and their neighbours, by moves of ±0.02 Å, with symmetry used for equivalent atoms. In r²SCAN's small supercell that was done for the nearest 18 atoms, out to about the second neighbours, and every method takes the outer ones' part from there. HSE06 and PBEsol take the change from the small supercell to the large one from r²SCAN. Further out, to about 11 Å, the change in the force constants comes from the defect's strain and the pure crystal's third-order constants.", "Each phonon's rate of scattering is the T-matrix's, which holds to all orders for one defect in an endless crystal (after Mingo and others, 2010). It's averaged over the defect's orientations, multiplied by the concentration, and added to the phonon's other rates. A rate that is given for a frequency is a weighted mean over the phonons within about 12% of it, each scaled to it as the fourth power (or within about 20% and as the square, for the pure crystal's). So near a sharp resonance it can be far from the rate at that very frequency. Mass and bonds interfere, so their separate parts don't add up to the whole. A resonance here is a frequency at which one scattering channel's phase shift rises through an odd multiple of π/2, where that channel scatters as strongly as it can. It may be sharp or very broad, and is counted only if the shift goes on by at least 0.1π before it falls back. The shifts are found with the crystal's spectrum smoothed over about 0.2% of its highest frequency, so a resonance that needs a sharper feature of that spectrum, such as a flat band's edge, isn't counted. In 200 tests on coarser grids of frequencies and wavevectors, 96% gave the same result within 3%. In the others the lowest resonance moved by up to 60%, or was found on only one grid.", "The pure crystal was relaxed in each method, at 0 K and with no thermal expansion. HSE06's was relaxed in r²SCAN with the hybrid's change in the forces and stress added, as found in a supercell of 64 atoms.", "Its harmonic force constants come from moving each atom by ±0.02 Å, in r²SCAN in a supercell of 216 atoms. HSE06's and PBEsol's are those, plus the method's own difference from r²SCAN in 64 atoms. Each supercell has one k-point, away from Γ, and a cutoff of 420 eV. The host's Ga has its d shell in the PAW core. The dipoles' long-range part has VASP's Born charges in PBEsol, and the electronic permittivity in r²SCAN from our DFT code. It's multiplied by 1.01 in HSE06 and 0.88 in PBEsol, as fitted to their distant force constants.", "Its third- and fourth-order constants were fitted to the forces in small, randomly shaken supercells, in r²SCAN and in PBEsol. HSE06 has no fit of its own. It takes r²SCAN's, with the third order multiplied by 1.03, the ratio of the two methods' cubic forces in one shaken supercell.", "The conductivity is the lattice's alone, with three-phonon, four-phonon and natural isotope scattering, and is a mean over directions unless one is named. Relaxation times were summed over a mesh of 29,791 wavevectors, except in the three lowest branches, which our own script summed over 6,000 distinct ones that crowd towards Γ. There the three- and four-phonon rates are interpolated, with the three-phonon ones near Γ calculated on meshes two and four times as fine. For longer waves than were calculated, both are taken to fall as the square of the frequency. What the full solution of the Boltzmann equation adds to the relaxation times' result was taken from a mesh of 9,261 wavevectors, and the tunnelling between branches was added."], "known_error": "This method missed our pass mark against measurements at 300 K. For 11 impurities that give few free carriers, r²SCAN's added thermal resistivity is typically off by a factor of 1.6, either way, where the mark was 1.5. The worst three are off by 2.5 to 3, and the conductivity itself typically by 22%. Of 21 pairs of their samples that differ clearly, 15 are in the right order. A twelfth impurity gave no result. No interstitial is in that check. It's much worse for dopants that give free carriers. For five in Si, 3C-SiC and GaN, the measured added resistivity is typically four times r²SCAN's, and can be far more, probably because the carriers' own scattering is left out. So these values aren't those of a crystal with that many free carriers. The change in the force constants is cut off beyond the nearest atoms, in every method alike. Against r²SCAN's own forces for a frozen sound wave, on ten dopants, that put the bonds' part of the scattering off by about 10% in the middle of the acoustic band, and by a typical factor of 1.5 (2.7 at worst) at the lowest frequencies tested, either way. Against published calculations of 12 defects, r²SCAN's added resistivity is within 40% for nine. For three shallow dopants it's about two to four times smaller than theirs, which we haven't explained."}, "results": {"r²SCAN": {"mean_conductivity_at_300_K_without_free_carriers_W_per_m_K": {"pure": 43.2, "1e17 per cm³": 43.0, "1e18 per cm³": 41.7, "1e19 per cm³": 34.1, "1e20 per cm³": 17.9, "1e21 per cm³": 6.44}, "defects_per_cm3_that_lower_it_by": {"a tenth": 3.5e+18, "half": 6e+19}, "with_1e20_defects_per_cm3": {"fall_at_300_K_percent": 59, "added_thermal_resistivity_at_300_K_m_K_per_kW": 33, "conductivity_at_300_K_with_part_of_the_scattering_W_per_m_K": {"the change of the bonds alone, as if the guest had no mass": 18.1}, "other_conductivities_W_per_m_K": {"at 200 K": {"pure": 70.5, "with_defects": 23.6}, "at 400 K": {"pure": 30.7, "with_defects": 14.6}, "at 600 K": {"pure": 19.0, "with_defects": 10.7}, "with boundaries that limit free paths to 20 nm, at 300 K": {"pure": 7.19, "with_defects": 5.04}, "with boundaries that limit free paths to 100 nm, at 300 K": {"pure": 16.6, "with_defects": 8.68}, "with boundaries that limit free paths to 1000 nm, at 300 K": {"pure": 31.2, "with_defects": 12.3}}, "below_which_half_of_the_heat_is_carried_by_relaxation_times_at_300_K": {"frequency_THz": {"pure": 1.8}, "free_path_nm": {"pure": 190}}, "mean_scattering_rates_of_phonons_at_300_K_per_ns": {"0.5 THz": {"by_the_defects": 0.44, "by_their_bonds_alone": 0.43, "in_the_pure_crystal": 2.2}, "1 THz": {"by_the_defects": 21, "by_their_bonds_alone": 18, "in_the_pure_crystal": 4.8}, "1.5 THz": {"by_the_defects": 87, "by_their_bonds_alone": 93, "in_the_pure_crystal": 9.0}, "2 THz": {"by_the_defects": 78, "by_their_bonds_alone": 75, "in_the_pure_crystal": 30}, "3 THz": {"by_the_defects": 69, "by_their_bonds_alone": 67, "in_the_pure_crystal": 49}, "4 THz": {"by_the_defects": 50, "by_their_bonds_alone": 25, "in_the_pure_crystal": 85}}}, "lowest_resonance": {"frequency_THz": 1.4}, "the_guest's_neighbours": [{"to": "1 Ga", "distance_Å": 2.24, "stretching_constant_eV_per_Å2": 12.2}, {"to": "2 As", "distance_Å": 2.32, "stretching_constant_eV_per_Å2": 7.5}, {"to": "2 Ga", "distance_Å": 3.01, "stretching_constant_eV_per_Å2": 1.0}], "principal_stiffnesses_against_moving_that_atom_alone_eV_per_Å2": {"P": [7.2, 12.6, 14.8]}}, "HSE06": {"mean_conductivity_at_300_K_without_free_carriers_W_per_m_K": {"pure": 46.9, "1e17 per cm³": 46.7, "1e18 per cm³": 45.2, "1e19 per cm³": 36.6, "1e20 per cm³": 19.0, "1e21 per cm³": 6.79}, "defects_per_cm3_that_lower_it_by": {"a tenth": 3.3e+18, "half": 5.7e+19}, "with_1e20_defects_per_cm3": {"fall_at_300_K_percent": 60, "added_thermal_resistivity_at_300_K_m_K_per_kW": 31, "conductivity_at_300_K_with_part_of_the_scattering_W_per_m_K": {"the change of the bonds alone, as if the guest had no mass": 19.2}, "other_conductivities_W_per_m_K": {"at 200 K": {"pure": 76.5, "with_defects": 24.9}, "at 400 K": {"pure": 33.4, "with_defects": 15.6}, "at 600 K": {"pure": 20.8, "with_defects": 11.5}, "with boundaries that limit free paths to 20 nm, at 300 K": {"pure": 7.42, "with_defects": 5.19}, "with boundaries that limit free paths to 100 nm, at 300 K": {"pure": 17.3, "with_defects": 8.99}, "with boundaries that limit free paths to 1000 nm, at 300 K": {"pure": 33.3, "with_defects": 12.8}}, "below_which_half_of_the_heat_is_carried_by_relaxation_times_at_300_K": {"frequency_THz": {"pure": 1.8}, "free_path_nm": {"pure": 220}}, "mean_scattering_rates_of_phonons_at_300_K_per_ns": {"0.5 THz": {"by_the_defects": 0.41, "by_their_bonds_alone": 0.4, "in_the_pure_crystal": 1.9}, "1 THz": {"by_the_defects": 18, "by_their_bonds_alone": 16, "in_the_pure_crystal": 4.4}, "1.5 THz": {"by_the_defects": 95, "by_their_bonds_alone": 99, "in_the_pure_crystal": 7.9}, "2 THz": {"by_the_defects": 78, "by_their_bonds_alone": 74, "in_the_pure_crystal": 27}, "3 THz": {"by_the_defects": 68, "by_their_bonds_alone": 67, "in_the_pure_crystal": 50}, "4 THz": {"by_the_defects": 46, "by_their_bonds_alone": 21, "in_the_pure_crystal": 70}}}, "lowest_resonance": {"frequency_THz": 1.4}, "the_guest's_neighbours": [{"to": "1 Ga", "distance_Å": 2.23, "stretching_constant_eV_per_Å2": 12.5}, {"to": "2 As", "distance_Å": 2.32, "stretching_constant_eV_per_Å2": 8.3}, {"to": "2 Ga", "distance_Å": 2.99, "stretching_constant_eV_per_Å2": 1.1}], "principal_stiffnesses_against_moving_that_atom_alone_eV_per_Å2": {"P": [7.5, 13.7, 15.0]}}, "PBEsol": {"mean_conductivity_at_300_K_without_free_carriers_W_per_m_K": {"pure": 36.9, "1e17 per cm³": 36.8, "1e18 per cm³": 35.4, "1e19 per cm³": 28.3, "1e20 per cm³": 14.9, "1e21 per cm³": 5.53}, "defects_per_cm3_that_lower_it_by": {"a tenth": 2.9e+18, "half": 5.4e+19}, "with_1e20_defects_per_cm3": {"fall_at_300_K_percent": 60, "added_thermal_resistivity_at_300_K_m_K_per_kW": 40, "conductivity_at_300_K_with_part_of_the_scattering_W_per_m_K": {"the change of the bonds alone, as if the guest had no mass": 15.0}, "other_conductivities_W_per_m_K": {"at 200 K": {"pure": 61.0, "with_defects": 19.9}, "at 400 K": {"pure": 26.2, "with_defects": 12.1}, "at 600 K": {"pure": 16.1, "with_defects": 8.85}, "with boundaries that limit free paths to 20 nm, at 300 K": {"pure": 6.14, "with_defects": 4.35}, "with boundaries that limit free paths to 100 nm, at 300 K": {"pure": 13.6, "with_defects": 7.19}, "with boundaries that limit free paths to 1000 nm, at 300 K": {"pure": 25.8, "with_defects": 9.93}}, "below_which_half_of_the_heat_is_carried_by_relaxation_times_at_300_K": {"frequency_THz": {"pure": 1.6}, "free_path_nm": {"pure": 250}}, "mean_scattering_rates_of_phonons_at_300_K_per_ns": {"0.5 THz": {"by_the_defects": 0.77, "by_their_bonds_alone": 0.75, "in_the_pure_crystal": 1.9}, "1 THz": {"by_the_defects": 70, "by_their_bonds_alone": 55, "in_the_pure_crystal": 5.0}, "1.5 THz": {"by_the_defects": 63, "by_their_bonds_alone": 65, "in_the_pure_crystal": 11}, "2 THz": {"by_the_defects": 78, "by_their_bonds_alone": 77, "in_the_pure_crystal": 44}, "3 THz": {"by_the_defects": 68, "by_their_bonds_alone": 68, "in_the_pure_crystal": 70}, "4 THz": {"by_the_defects": 69, "by_their_bonds_alone": 86, "in_the_pure_crystal": 130}}}, "lowest_resonance": {"frequency_THz": 1.2}, "the_guest's_neighbours": [{"to": "1 Ga", "distance_Å": 2.26, "stretching_constant_eV_per_Å2": 10.8}, {"to": "2 As", "distance_Å": 2.34, "stretching_constant_eV_per_Å2": 7.4}, {"to": "2 Ga", "distance_Å": 2.94, "stretching_constant_eV_per_Å2": 1.1}, {"to": "1 As", "distance_Å": 3.22, "stretching_constant_eV_per_Å2": 0.5}, {"to": "1 Ga", "distance_Å": 3.25, "stretching_constant_eV_per_Å2": 0.1}], "principal_stiffnesses_against_moving_that_atom_alone_eV_per_Å2": {"P": [6.6, 12.1, 12.2]}}}, "agreement": "At 300 K, 1e20 of these defects per cm³ lower the mean conductivity by 59% in r²SCAN, 60% in HSE06 and 60% in PBEsol. So the methods roughly agree on the added resistivity, whose largest value is 1.27 times the smallest. The lowest resonance is at 1.4 THz in r²SCAN, 1.4 THz in HSE06 and 1.2 THz in PBEsol.", "structure": {"host": {"cell_in_Å": {"r²SCAN": {"a": 5.672}, "HSE06": {"a": 5.667}, "PBEsol": {"a": 5.683}}, "sites_in_r²SCAN": [["Ga", "4a", 0.0, 0.0, 0.0], ["As", "4c", 0.25, 0.25, 0.25]], "starting_structure": "a measured one from the Crystallography Open Database"}, "the_guest's_place_in_r²SCAN_as_fractions_of_the_cell": [0.215, 0.397, 0.603], "nearby_atoms_in_r²SCAN_in_Å_from_the_guest_with_x_along_a_and_y_in_the_plane_of_a_and_b": [["P", 0.0, 0.0, 0.0], ["Ga", -2.12, 0.51, -0.51], ["As", 0.5, 2.1, 0.87], ["As", 0.5, -0.87, -2.1], ["Ga", 1.78, 0.59, 2.36], ["Ga", 1.78, -2.36, -0.59], ["Ga", -1.22, -2.19, 2.19], ["As", 3.11, -0.85, 0.85], ["As", -3.08, -1.02, 1.02], ["As", 0.21, -0.8, 3.64], ["As", 0.21, -3.64, 0.8], ["Ga", 1.76, 3.52, -0.67], ["Ga", 1.76, 0.67, -3.52], ["As", -2.83, 2.09, -2.1], ["Ga", -1.25, -2.2, -3.37], ["Ga", -1.25, 3.37, 2.2], ["As", 3.13, 2.03, -2.03]]}, "notes": {"on all the methods": ["These values are for this defect alone, spread at random, with no clusters or precipitates. The higher concentrations may be far more than the crystal can dissolve.", "A charged defect comes with free carriers or with other defects that balance its charge, and their own scattering is left out, as is any heat that carriers conduct. For a shallow dopant, the free carriers can scatter more than the dopant does.", "The charge's pull on the ions is included only within the supercell. In 16 tests in r²SCAN, carrying it on to 11 Å by Coulomb's law typically raised the added resistivity by about 10% (from −4 to +21%), so it's probably a little low here, unless other charges screen that pull. The rates at the lowest frequencies typically rose by half, and at most nearly threefold, while some others fell. In 56 more tests it moved the lowest resonance by over 10% in about a tenth, and at most by a factor of two.", "Spin–orbit coupling is left out.", "In r²SCAN, the added resistivity at 1e20 per cm³ changes by 1.2% without the finest mesh of wavevectors, by relaxation times, and by 0.59% if the second neighbours' own force constants come from the strain alone.", "In the small supercell, one k-point leaves a force of up to 0.26 eV/Å in r²SCAN on the structure that was relaxed with several. So the defect feels its periodic images strongly there, and the other methods' differences from r²SCAN are less sure.", "The pure crystal's own force constants and scattering rates were calculated once beforehand, in 113 core-hours, which the runs below leave out.", "VASP prints its BRMIX warning once in a charged cell's first, rough run, since that starts from neutral atoms' density. That one is harmless."]}, "run_times": ["r²SCAN relaxation in VASP, 2 runs (65 to 217 atoms): 699 to 1,421 s each on 32 vCPUs (AMD EPYC, Intel Xeon).", "r²SCAN relaxation in VASP (65 atoms): 45 s on 16 vCPUs (AMD EPYC).", "r²SCAN force constants in VASP, 2 runs (65 atoms): 273 to 2,060 s each on 16 vCPUs (AMD EPYC).", "the change in the force constants, and the supercell's stability, 4 runs: 1 to 2 s each on 4 vCPUs (AMD EPYC, Intel Xeon).", "r²SCAN force constants in VASP, 8 runs (217 atoms): 1,042 to 2,072 s each on 32 vCPUs (AMD EPYC, Intel Xeon).", "the T-matrix, and the Boltzmann equation in phono3py, 3 runs: 268 to 404 s each on 16 vCPUs (AMD EPYC, Intel Xeon).", "the scattering's phase shifts, for any resonances, 3 runs: 58 to 64 s each on 16 vCPUs (AMD EPYC, Intel Xeon).", "HSE06 relaxation in VASP (65 atoms): 392 s on 16 vCPUs (AMD EPYC).", "HSE06 force constants in VASP, 2 runs (65 atoms): 2,673 to 3,064 s each on 16 vCPUs (AMD EPYC, Intel Xeon).", "PBEsol relaxation in VASP (65 atoms): 91 s on 16 vCPUs (AMD EPYC).", "PBEsol force constants in VASP (65 atoms): 494 s on 16 vCPUs (Intel Xeon)."]}